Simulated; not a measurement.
{"film": "amorphous In–Zn oxide (In:Zn = 1:5)", "defect": "an oxygen vacancy", "method": "Plane-wave PAW DFT in VASP 6.6.1, with the potentials In_d, Ga_d_GW, Zn, O and H, at 450 eV, in a periodic amorphous cell of about 72 metal atoms, made self-consistent at the one k-point (¼, ¼, ¼). Each run begins with a rough one in PBEsol, which in a charged cell gives a BRMIX warning, as it starts from neutral atoms. Every run is a single point at a structure that r²SCAN relaxed in our DFT code, in a cell that a learned potential had quenched. A defect's structure is a minimum from a search about one site. It needn't be the lowest there, nor its charge the stable one. The cell has one defect for about 100 O, and a uniform background cancels any charge. Its O are matched to the perfect film's by the least movement, which also names any vacant site, and a distance from the defect is from the nearest of that site and its H. r²SCAN and LAK are meta-GGAs, and HSE06 is a screened hybrid. A quadrupole coupling, as NMR sees it, is C_Q = eQV_zz/h, where V_zz is the largest principal value in size of the electric field gradient at the nucleus, with the atoms at rest and no spin. η is that tensor's asymmetry, from 0 to 1, and near 1 the sign of C_Q means little. Q is 2.85783 for ²H, −25.58 for ¹⁷O, 772 for ¹¹⁵In, 107 for ⁷¹Ga and 122 for ⁶⁷Zn, in mb (Pyykkö, Mol. Phys. 116, 1328, 2018), the last good to 8%. The cores are frozen, so their polarisation is left out. The atoms described are any H, any hydroxyl's O, the nearest metal to any H on metal and, where electrons are trapped, the nearby metal or pair of metals whose spheres gain most s electrons in r²SCAN. Beside an H, those must also match the metals that hold the electrons in our DFT code. If that leaves no O or no metal, the most changed one is added, which is that within 4 Å whose 1s level the defect moves most, up or down. In, Ga and Zn count as bonded to O within 2.65, 2.35 and 2.5 Å, and to H within 2.45, 2.2 and 2.25, and H to O within 1.3.", "film's_making": "The film is modelled by 6 cubic, periodic and stoichiometric cells of 150 atoms, with no surface and no hydrogen of their own. A learned potential cooled each from a melt, at 30 K/ps from 1,900 to 700 K, at no pressure. Most compositions were cooled more slowly, but those like this one then tend to crystallise. 2 more of this film's cells were dropped for beginning to crystallise. r²SCAN relaxed the cells to zero pressure, though a cube keeps a shear stress of about 1 GPa, and aged them: it put a vacancy (neutral, and +2) or a proton at each O, or a hydride beside each metal atom, relaxed, undid that and relaxed again, and kept any form that was over 0.04 eV lower with no O–O or metal–metal bond. A wider search can still find lower ones. A sputtered or ALD film isn't made so, and its structure may differ.", "known_errors": "Against PySCF's r²SCAN with all electrons in 11 small molecules, the gradients at In, Ga and Zn were on average 10 to 12% too small with the usual potentials, and 2 to 4% with semicore ones, which free the next s and p shells. With either they were about 4% too small at O, and 3% too large at H. In four cells of amorphous InGaZnO₄, semicore potentials raised In's by 10%, Ga's by 9% and Zn's by 4%. No value here is corrected for that. In five defects' cells with the usual potentials, a cutoff of 600 eV or four k-points moved an element's in r²SCAN by under 1% on average. No larger cell was tried, and no second code has repeated a film.", "lab_check": "Against seven measured couplings of Zn, Ga and O in crystalline oxides and hydroxides, r²SCAN's median miss was 20%, which misses our bar of 15%, LAK's 20% and HSE06's 18%. r²SCAN's were 20 to 26% too small at three Ga, 43% at the one Zn, and up to 17% too large at three O. With semicore potentials, which we tried afterwards, its median miss was 18%. We found none at In or H, or in a film.", "series": "Quadrupole couplings: oxygen vacancies in amorphous In–Zn oxide (In:Zn = 1:5)", "cell": {"name": "cell 3, site 145", "atoms_with_no_defect": "In12 Zn60 O78", "side_Å": 12.24, "film's_density_g/cm³": 5.92}, "charge": "0", "metals_about_the_vacant_site_in_the_perfect_film": "InZn3", "atoms_within_4_Å_of_the_defect_or_described_below,_by_their_numbers_in_this_cell,_xyz_in_Å": "the vacant site: 0.00 0.00 0.00; Zn 66: 1.07 -1.04 0.32; Zn 53: 0.46 0.81 1.78; Zn 68: -1.58 -1.76 0.23; In 10: 0.01 1.03 -2.31; O 84: -0.08 -2.91 -0.19; O 144: 2.54 -1.28 -0.91; O 75: 0.96 2.71 0.95; O 146: 0.16 -1.16 -2.91; Zn 60: -2.82 1.21 -0.70; O 111: -1.43 -1.81 2.20; O 106: -2.07 0.84 -2.38; O 125: -1.03 1.37 2.83; O 104: 2.08 -2.33 1.55; Zn 50: 2.81 1.81 0.99; Zn 32: -2.32 -0.07 2.63; O 96: -3.36 0.44 1.09; O 79: -0.14 3.09 -1.88; Zn 61: 2.15 -0.98 -2.76; O 117: -3.04 -1.75 -0.99; Zn 69: -0.14 -2.93 -2.16; O 108: 1.86 0.14 3.19; Zn 34: 0.40 -2.82 2.40; O 90: 2.04 1.04 -3.02; In 6: -0.72 3.88 -0.01", "about_this_form": ["In r²SCAN this form's highest filled level lies 0.3 to 0.7 eV under the conduction edge. "], "nuclei": [{"nucleus": "¹⁷O of atom 84", "is": "the most changed O within 4 Å", "neighbours_(and_how_many_O_each_metal_has)": "Zn at 1.94 Å (3 O), Zn at 1.98 Å (4 O), Zn at 2.05 Å (4 O), Zn at 2.25 Å (3 O)", "from_the_defect_Å": 2.91, "in_the_perfect_film": "Zn at 1.97 Å (4 O), Zn at 1.99 Å (4 O), Zn at 2.01 Å (4 O), Zn at 2.03 Å (4 O)", "moved_from_there_Å": 0.1, "in_the_perfect_film_in_r²SCAN": {"C_Q_MHz": -2.26, "η": 0.56}, "C_Q_MHz": {"r²SCAN": -2.62, "LAK": -2.55, "HSE06": -2.6}, "η": {"r²SCAN": 0.57, "LAK": 0.55, "HSE06": 0.58}}, {"nucleus": "⁶⁷Zn of atom 66", "is": "a metal with a share of the trapped electrons", "neighbours": "O at 1.93, 2.05 and 2.25 Å; nearest metal Zn at 2.44 Å", "from_the_defect_Å": 1.53, "in_the_perfect_film": "O at 1.91, 1.93, 2.03 and 2.04 Å; nearest metal Zn at 2.70 Å", "moved_from_there_Å": 0.57, "s_electrons_gained_in_r²SCAN": 0.09, "in_the_perfect_film_in_r²SCAN": {"C_Q_MHz": 21.5, "η": 0.3}, "C_Q_MHz": {"r²SCAN": 23.0, "LAK": 23.7, "HSE06": 24.3}, "η": {"r²SCAN": 0.96, "LAK": 0.99, "HSE06": 0.99}}, {"nucleus": "⁶⁷Zn of atom 53", "is": "a metal with a share of the trapped electrons", "neighbours": "O at 1.90, 2.10 and 2.14 Å; nearest metal Zn at 2.44 Å", "from_the_defect_Å": 2.01, "in_the_perfect_film": "O at 1.91, 2.02, 2.05 and 2.08 Å; nearest metal Zn at 2.70 Å", "moved_from_there_Å": 0.11, "s_electrons_gained_in_r²SCAN": 0.07, "in_the_perfect_film_in_r²SCAN": {"C_Q_MHz": 14.7, "η": 0.9}, "C_Q_MHz": {"r²SCAN": -22.0, "LAK": -22.6, "HSE06": -22.6}, "η": {"r²SCAN": 0.51, "LAK": 0.48, "HSE06": 0.51}}], "other_atoms_within_4_Å": {"columns": "the atom (and its neighbours), its distance from the defect in Å, C_Q in MHz in the perfect film in r²SCAN, the same here in r²SCAN, LAK and HSE06, and η here in r²SCAN", "rows": ["Zn 68 (3 O, was 4 O) 2.37 -15.9 38.8 39.3 39.1 0.46", "In 10 (5 O, was 6 O) 2.53 122 235 230 249 0.46", "O 144 (Zn4) 2.99 -1.25 1.35 1.32 1.39 0.82", "O 75 (InZn4) 3.03 -3.96 -4.00 -3.84 -4.24 0.23", "O 146 (InZn3) 3.13 2.11 1.99 1.88 2.09 0.49", "Zn 60 (4 O) 3.15 33.9 32.8 33.4 33.2 0.43", "O 111 (InZn3) 3.19 2.27 1.60 1.47 1.69 0.50", "O 106 (In2Zn2) 3.26 -2.00 -2.31 -2.15 -2.40 0.73", "O 125 (Zn4) 3.31 2.67 2.68 2.56 2.76 0.76", "O 104 (Zn4) 3.49 3.43 -2.20 -2.17 -2.28 0.06", "Zn 50 (4 O) 3.49 17.1 -16.2 -16.6 -17.1 0.97", "Zn 32 (4 O) 3.51 -9.5 -9.2 -9.3 -9.5 0.63", "O 96 (Zn4) 3.56 -1.63 -1.60 -1.52 -1.68 0.80", "O 79 (In2Zn) 3.62 5.38 5.54 5.15 5.79 0.24", "Zn 61 (4 O) 3.64 14.7 19.8 20.1 20.3 0.58", "O 117 (InZn3) 3.64 -2.40 -2.69 -2.61 -2.75 0.29", "Zn 69 (4 O) 3.65 -13.5 -8.5 -8.7 -8.9 0.75", "O 108 (Zn4) 3.70 -3.12 -2.57 -2.55 -2.59 0.48", "Zn 34 (4 O) 3.73 10.5 13.1 13.2 13.3 0.84", "O 90 (In2Zn2) 3.79 2.19 2.04 2.00 2.08 0.81", "In 6 (5 O) 3.95 -166 -143 -142 -152 0.79"]}, "run_times": ["r²SCAN ground state, with core levels and field gradients, in VASP, 2 runs (149 to 150 atoms): 383 to 390 s each on 16 vCPUs (AMD EPYC).", "LAK ground state, with core levels and field gradients, in VASP (149 atoms): 495 s on 16 vCPUs (AMD EPYC).", "HSE06 ground state, with core levels and field gradients, in VASP (149 atoms): 2,000 s on 16 vCPUs (AMD EPYC)."]}